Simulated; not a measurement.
{"formula": "MoSb2Se", "space_group": "P2_1/c", "property": "core-level shift in X-ray photoemission", "of": {"line": "Mo 3d", "reference": "molybdenum, in space group 229"}, "method": {"name": "r²SCAN without spin–orbit coupling, with a core electron lifted to the Fermi level on one atom in a supercell of 64 atoms, and the valence electrons relaxed (ΔSCF). Our own script subtracts the reference crystal's result", "program": "VASP 6.6.1", "known_error": "In our tests on 43 lines of metals it missed the measured shifts by 0.3 eV on average, and Pd's and Pt's in intermetallics were about 0.6 too high."}, "notes": ["The sites of Mo are numbered as the structure lists them, and a value without a site is the mean over its atoms.", "A positive shift is a higher binding energy than the reference's. The initial-state part is from the level's depth in the ground state, and the screening part is positive where the hole is screened less well than in the reference. Satellites, vibrations and surfaces are left out.", "The level's depth is from the crystal's own cell, and the screening part from two runs of the supercell with the same settings, with the hole and without. There the hole's atom is a species of its own, and the others may have softer PAW files.", "The reference was calculated at its measured structure."], "structure": {"cell": {"a": 6.62, "b": 6.601, "c": 18.634, "beta": 93.78}, "sites": [["Mo", "4e", 0.1717, 0.1241, 0.0052], ["Mo", "4e", 0.172, 0.6256, 0.0054], ["Sb", "4e", 0.3031, 0.0951, 0.2757], ["Sb", "4e", 0.3021, 0.6545, 0.2753], ["Sb", "4e", 0.4263, 0.1248, 0.4266], ["Sb", "4e", 0.4259, 0.6246, 0.4261], ["Se", "4e", 0.0882, 0.1252, 0.5991], ["Se", "4e", 0.0873, 0.625, 0.5993]], "relaxed_in": "r²SCAN", "starting_structure": "a measured one from the Crystallography Open Database"}, "values": {"binding_energy_from_the_fermi_level_eV": 228.01, "binding_energy_shift_eV": 0.11, "initial_state_part_eV": 0.29, "screening_part_eV": -0.18, "binding_energy_from_the_fermi_level_by_site_eV": {"Mo1": 227.99, "Mo2": 228.03}, "binding_energy_shift_by_site_eV": {"Mo1": 0.09, "Mo2": 0.13}, "initial_state_part_by_site_eV": {"Mo1": 0.3, "Mo2": 0.28}, "screening_part_by_site_eV": {"Mo1": -0.21, "Mo2": -0.15}, "counted_from": "the Fermi level", "reference_counted_from": "the Fermi level"}, "ground_state": {"method": "r²SCAN", "program": "our DFT code", "energy_above_hull_meV_per_atom": 0, "magnetic_order": "none"}, "run_times": {"this_property": ["VASP, r²SCAN ground state with its core levels, 2 runs: 26 s (1 atom, 24×24×24 k-mesh) and 60 min (32 atoms, 112 k-points) on 16 vCPUs (AMD EPYC).", "VASP, r²SCAN ΔSCF core-level binding energy from a ground state and a core-hole run, 3 runs: from 4.3 min (27 atoms, 4×4×4 k-mesh) to 33 min (64 atoms, 16 k-points) on 16 vCPUs, summing to 64 min.", "Together these used 33 vCPU-hours.", "Its runs, timed or not, include those on its reference."]}}